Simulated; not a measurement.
{"formula": "KCuHfS3", "space_group": "Cmcm", "property": "Seebeck coefficient against doping and temperature", "of": {"carriers": "holes"}, "method": {"name": "Boltzmann equation at a constant relaxation time, on r²SCAN's bands with spin–orbit coupling", "program": "The DFT code and BoltzTraP2 26.3.1", "known_error": "In our tests on 18 doped crystals with gaps under 1 eV in r²SCAN, it missed 76 measured coefficients by 24 μV/K in the median, and nine in ten by under 100. Our checks add no k-points between the lines that a note describes, so a value can occasionally be off by several times what they show, above all where many bands cross near an edge, as in a supercell."}, "notes": ["Each mass is that of one parabolic band with as many holes and the same conductivity or Seebeck coefficient. Those are of the holes alone, and count the undoped crystal's own among them.", "While one sign of carrier conducts, the coefficient depends on how the relaxation time changes with energy, and not on its length. The second set of values has scattering in proportion to the density of states, which in doped crystals missed measurements by more, nearly always falling short, and sometimes had the wrong sign.", "The highest power factor is sought among the dopings of 10¹⁷ to 10²¹ per cm³ that give the coefficient the carriers' own sign, and leave the Fermi level within 0.5 eV of the gap.", "Doping only moves the Fermi level in the static crystal's bands, which is crude at 10²¹ per cm³. Phonon drag and polarons are left out, and whether the crystal can be so doped or so heated isn't calculated.", "The remaining notes are on the crystal's structure and ground state.", "r²SCAN puts Cu's and Ag's filled d levels too high, so such a compound's gap is typically 0.6 to 1.1 eV too narrow, and can close."], "caution": "Some of these results are doubtful; see the notes after them.", "structure": {"cell": {"a": 3.724, "b": 14.103, "c": 9.748}, "sites": [["K", "4c", 0, 0.2556, 0.25], ["Cu", "4c", 0, 0.5358, 0.25], ["Hf", "4a", 0, 0, 0], ["S", "4c", 0, 0.9378, 0.25], ["S", "8f", 0, 0.3794, 0.5517]], "relaxed_in": "r²SCAN", "starting_structure": "a calculated one from the Materials Project"}, "values": {"net_doping_per_cm3": [1e+18, 1e+19, 1e+20, 1e+21], "seebeck_coefficient_microvolt_per_K": {"300 K": [534, 336, 148, 24], "600 K": [603, 406, 210, 53], "900 K": [388, 442, 250, 82]}, "seebeck_coefficient_with_scattering_by_density_of_states_microvolt_per_K": {"300 K": [495, 300, 128, 10], "600 K": [578, 380, 188, 18], "900 K": [476, 416, 221, 35]}, "seebeck_coefficient_by_axis_microvolt_per_K": {"a": {"300 K": [534, 336, 148, 19], "600 K": [601, 404, 207, 43], "900 K": [318, 435, 244, 69]}, "b": {"300 K": [460, 262, 71, 17], "600 K": [526, 328, 134, 92], "900 K": [282, 396, 216, 248]}, "c": {"300 K": [537, 339, 151, 36], "600 K": [610, 412, 217, 75], "900 K": [611, 460, 265, 105]}}, "conductivity_over_relaxation_time_1e18_per_ohm_m_s": {"300 K": [0.04, 0.39, 3.8, 26], "600 K": [0.036, 0.36, 3.4, 25], "900 K": [0.047, 0.32, 3.1, 24]}, "conductivity_over_relaxation_time_by_axis_1e18_per_ohm_m_s": {"a": {"300 K": [0.087, 0.87, 8.3, 54], "600 K": [0.078, 0.78, 7.5, 52], "900 K": [0.11, 0.69, 6.7, 48]}, "b": {"300 K": [0.0011, 0.011, 0.066, 0.1], "600 K": [0.00056, 0.0054, 0.041, 0.12], "900 K": [0.00058, 0.0036, 0.031, 0.19]}, "c": {"300 K": [0.031, 0.31, 3.0, 24], "600 K": [0.029, 0.29, 2.8, 24], "900 K": [0.034, 0.27, 2.7, 24]}}, "undoped_seebeck_coefficient_microvolt_per_K": {"600 K": -27, "900 K": -47}, "undoped_seebeck_coefficient_with_scattering_by_density_of_states_microvolt_per_K": {"600 K": 350, "900 K": 196}, "undoped_seebeck_coefficient_by_axis_microvolt_per_K": {"a": {"600 K": -166, "900 K": -159}, "b": {"600 K": -270, "900 K": -153}, "c": {"600 K": 741, "900 K": 570}}, "undoped_conductivity_over_relaxation_time_1e18_per_ohm_m_s": {"600 K": 0.00087, "900 K": 0.035}, "undoped_conductivity_over_relaxation_time_by_axis_1e18_per_ohm_m_s": {"a": {"600 K": 0.0022, "900 K": 0.088}, "b": {"600 K": 1.9e-05, "900 K": 0.0005}, "c": {"600 K": 0.00041, "900 K": 0.016}}, "undoped_carriers_of_each_sign_per_cm3": {"600 K": 1.2e+16, "900 K": 5.4e+17}, "fermi_level_below_the_valence_band_top_eV": {"300 K": [-0.1, -0.04, 0.04, 0.28], "600 K": [-0.25, -0.13, 0.01, 0.27], "900 K": [-0.4, -0.24, -0.04, 0.25]}, "conductivity_mass_in_electron_masses": {"300 K": [0.71, 0.71, 0.74, 1.1], "600 K": [0.79, 0.79, 0.82, 1.1], "900 K": [0.88, 0.88, 0.9, 1.2]}, "seebeck_mass_in_electron_masses": {"300 K": [1.4, 1.4, 1.3, 0.81], "600 K": [1.2, 1.2, 1.1, 0.9], "900 K": [1.1, 1.1, 1.1, 0.95]}, "highest_power_factor_over_relaxation_time_1e10_W_per_m_K2_s": {"300 K": 8.4, "600 K": 16, "900 K": 23}, "doping_at_that_power_factor_per_cm3": {"300 K": 8e+19, "600 K": 2e+20, "900 K": 3e+20}, "seebeck_coefficient_at_that_power_factor_microvolt_per_K": {"300 K": 163, "600 K": 172, "900 K": 171}, "gap_of_these_bands_eV": 0.98}, "ground_state": {"method": "r²SCAN", "program": "dft", "energy_above_hull_meV_per_atom": 0, "magnetic_order": "none"}, "notes_on_the_results": {"notes": ["The undoped crystal's own electrons and holes change the coefficient by 10 μV/K or more up to 10¹⁸ per cm³ at 900 K, and the second set's often at heavier doping and lower temperature too. Those values hang on the gap, and on giving electrons and holes the same relaxation time. r²SCAN usually makes a gap too narrow. HSE06 gives these bands a gap of 1.64 eV.", "The bands have a gap of 0.98 eV, against a gap of 0.98 eV without spin–orbit coupling.", "Within 0.3 eV of their top, the valence bands have maxima at Γ (one valley).", "The sums count the calculated bands' states within 1.2 eV of the band edges, with BoltzTraP2's limit on the Fermi function's argument (fd._FD_XMAX) set to 60. For the second set, our script finds the mean squared velocity at each energy in bins of 0.005 meV, on up to eight randomly shifted k-meshes.", "BoltzTraP2 interpolated the bands from 556 k-points that symmetry leaves distinct, and misses further points near the edges by about 1 meV. The crystal's lattice planes lie up to 9.7 Å apart, so each k-point near a band edge was put on a line of 16 across the zone, at right angles to those planes. As a check, the sums were repeated with lines of half as many, and with a Fourier series that is smoother from one line to the next, each time with other random shifts. That changes the given tables of Seebeck coefficients and conductivities by 4% or less, with a coefficient's size taken as at least 86 μV/K and at most 500.", "The undoped values hang on the gap, and the coefficient above all on the assumption that electrons and holes have the same relaxation time. At 600 and 900 K the two sets disagree even in its sign, so the bands alone don't settle it. At 600 K they hold only for a perfect crystal, since a real one's defects can outnumber so few carriers. At 300 K so few carriers cross the gap that they aren't given.", "The values without an axis are for grains of all orientations side by side. It can conduct under 5% as well along b as it does at best, so the coefficient there is of little use, and a few carriers of the other sign can set it."]}, "run_times": {"this_property": ["r²SCAN+SOC single point with band energies, 3 runs (12 atoms, 80 k-points): from 28 s (bands at 57 k-points) to 79 s (bands at 130 k-points) on 16 vCPUs (Intel Xeon), summing to 2.3 min.", "r²SCAN+SOC single point with band energies, 2 runs (12 atoms, 80 k-points): 73 s (bands at 177 k-points) and 2.8 min (bands at 176 k-points) on 16 vCPUs (Intel Xeon).", "BoltzTraP2, band interpolation and Boltzmann transport, 3 runs (12 atoms, 9 bands): from 8 s (295 irreducible k-points) to 10 s (556 irreducible k-points) on 4 vCPUs (AMD EPYC), summing to 27 s.", "BoltzTraP2, band interpolation and search for valleys (12 atoms, 9 bands, 209 irreducible k-points): 2 s on 4 vCPUs (AMD EPYC).", "Together these used 1.7 vCPU-hours."]}}